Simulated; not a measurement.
{"formula": "PbTe3", "space_group": "P4/nmm", "property": "band gap", "method": {"name": "HSE06, without phonons or spin–orbit coupling, but for the values that name the coupling", "program": "dft", "known_error": "In our tests HSE06 closed several narrow gaps, of up to 0.3 eV, and an optical one of 0.75 eV. A zero can also be false where the real crystal has a lower symmetry."}, "notes": ["The calculation keeps the crystal's symmetry, so it could miss a gap that needs orbitals or charges to order, or atoms to pair."], "caution": "The crystal's structure or ground state is in some doubt; see the notes after the results.", "values": {"band_gap_eV": 0.0, "band_gap_with_spin_orbit_eV": 0.0}, "structure": {"origin_choice": 2, "cell": {"a": 4.495, "c": 13.013}, "sites": [["Pb", "2c", 0.25, 0.25, 0.1258], ["Te", "2c", 0.25, 0.25, 0.3747], ["Te", "2c", 0.25, 0.25, 0.6282], ["Te", "2c", 0.25, 0.25, 0.885]], "relaxed_in": "r²SCAN+rVV10", "starting_structure": "a calculated one from the Alexandria database"}, "ground_state": {"method": "r²SCAN+rVV10", "program": "dft", "energy_above_hull_meV_per_atom": 90, "band_gap_eV": 0.0, "band_gap_with_spin_orbit_eV": 0.0, "magnetic_order": "none"}, "notes_on_the_results": {"notes": ["When HSE06 is made self-consistent with spin–orbit coupling, there is still no gap.", "The remaining notes are on the crystal's structure and ground state.", "The crystal's relaxation began in space group P2_1/m with 8 atoms in the primitive cell, and ended within 0.03 Å of the higher symmetry of space group P4/nmm.", "Another structure of this formula, one from Alexandria in space group P4/mmm, lies 27 meV per atom below the crystal."]}, "run_times": {"this_property": ["HSE06 single point with band energies (8 atoms, 60 k-points, bands at 9 k-points): 30 s on 16 vCPUs (AMD EPYC).", "r²SCAN+SOC single point with band energies (8 atoms, 112 k-points, with a search for the band edges over many further k-points): 18 s on 16 vCPUs (AMD EPYC).", "HSE06+SOC single point with band energies (8 atoms, 60 k-points, bands at 5 k-points): 2.2 min on 32 vCPUs (AMD EPYC).", "r²SCAN single point (8 atoms, 32 k-points): 7 s on 4 vCPUs (AMD EPYC).", "r²SCAN single point (8 atoms, 324 k-points): 12 s on 16 vCPUs (AMD EPYC).", "r²SCAN single point with band energies (8 atoms, 168 k-points, bands at 249 k-points): 17 s on 16 vCPUs (AMD EPYC).", "Together these used 93 vCPU-minutes."]}}